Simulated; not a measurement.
{"material": "amorphous SnO₂ on monolayer MoS₂", "family": "amorphous insulators on monolayer channels", "design": {"channel": "MoS2", "host": "Sn", "guest": "Sn", "share": 0.3, "nitrogen": 0}, "what": "one periodic stack of amorphous SnO₂ and monolayer MoS₂, with two interfaces", "formula": "Mo12Sn40H8O84S24", "method": "A stack is periodic, with one perfect trigonal prismatic sheet of 12 formula units between the two faces of a film of the insulator. The film was melted and quenched alone by the learned potential PET-MAD, with every mass set to 25 u, and four hydrogens on each face, which extra anions balance (two H₂O in an oxide). Restraints kept it within 21 Å, the anions apart, and each hydrogen on an anion near its face. That potential, with D3's dispersion, laid the sheet on the film and set the stack's height. Then r²SCAN+rVV10 relaxed its atoms for up to about eight steps at Γ, and r²SCAN at one other k-point lined up the sheet and the film's middle by the potentials at their atoms. The insulator's edges are medians over 6 cells of the glass alone, which PET-MAD quenched and r²SCAN relaxed. They are from PBE0 with 1/ε∞ of exact exchange, in one snapshot of PET-MAD's zero-point and 300 K vibrations. The sheet is cut from the 2H crystal, as r²SCAN+rVV10 relaxes that. Its edges are the free sheet's in HSE06, each moved as spin–orbit coupling moves r²SCAN's. The code is our DFT code, but for the crystal, the spin–orbit shifts and the glass's ε∞, which are VASP's.", "check_against_measurements": {"summary": "This method failed its check, against 20 barriers for holes by photoemission on MoS₂ and WS₂ of one or more layers. A change of insulator was 1.31 eV off (root mean square), where 0.5 was allowed and predicting no change gives 1.28. The values were 1.0 eV off, and the worst, one each of TiO₂ and ZnO, 2.5 eV. Three changes of channel on silica were 0.95 eV off, against 0.57. Six conduction edges by internal photoemission were from 0.4 eV too low to 1.4 eV too high. These figures are from before hydrogen was tethered to the anions in the melt. The channel's gap, which the barrier for electrons subtracts, is unchecked, as are the density, the permittivity and the bonds.", "properties": {}}, "caveats": ["The barriers rest on the dipoles of the film's faces, which the potential and the assumed amount of hydrogen set, and the standard errors leave that out. The potential feels no long-range field, and nothing keeps a film unpolarised. So a stack's barriers are for the film's middle, between faces whose own can differ by 2 eV. An insulator that is grown on a sheet may meet it quite differently, and its screening of the sheet's gap isn't included.", "A stack has a gap if r²SCAN gives it over 0.3 eV at its one k-point. The others are averaged in, and the mean is unsound if they are the majority.", "By our own rule, a cell is partly crystallised if its cations' strongest Bragg peak is over half a perfect crystal's. Glassy ones have 0.15 to 0.4 of it, and some lie between.", "The hybrid's gaps of these glasses can miss those of real films by about 2 eV either way. Silica's is 9.9 eV against a measured 8.9 (Afanas'ev and Stesmans, 2000).", "The quick quench leaves defects in some films, such as molecules of water, or silicon with under four anions."], "this_stack": {"electron_barrier_ev": -1.512, "hole_barrier_ev": 2.312, "r2scan_gap_at_one_k_point_ev": 0.762}, "mean_of_all_stacks": {"electron_barrier_ev": -1.781, "hole_barrier_ev": 2.582, "percent_with_a_gap": 81.25}, "partly_crystallised": false, "strongest_bragg_peak_of_the_cations": 0.338, "closest_pair_across_without_hydrogen": {"atoms": "S–Sn", "angstrom": 2.81}, "hydrogens_on_no_anion": 0, "oxygens_with_two_or_more_hydrogens": 1, "quench_ps": 15.6, "structure_from_learned_potential": {"lattice_angstrom": [[11.0, 0.0, 0.0], [-5.5, 9.526, 0.0], [0.0, 0.0, 26.131]], "sites_fractional": [["Mo", 0.1278, 0.6747, 0.0552], ["S", 0.796, 0.3435, 0.9961], ["S", 0.7947, 0.343, 0.1153], ["Mo", 0.2944, 0.009, 0.056], ["S", 0.9615, 0.6768, 0.9964], ["S", 0.9626, 0.6752, 0.1156], ["Mo", 0.1277, 0.1766, 0.0573], ["S", 0.7951, 0.8432, 0.997], ["S", 0.7959, 0.8457, 0.115], ["Mo", 0.2961, 0.5097, 0.0564], ["S", 0.963, 0.1775, 0.9968], ["S", 0.9609, 0.1772, 0.1163], ["Mo", 0.4608, 0.8419, 0.0558], ["S", 0.1298, 0.5083, 0.9963], ["S", 0.1295, 0.5103, 0.1155], ["Mo", 0.4617, 0.3423, 0.0565], ["S", 0.126, 0.0104, 0.9983], ["S", 0.1286, 0.0091, 0.1165], ["Mo", 0.6274, 0.676, 0.0566], ["S", 0.2946, 0.3418, 0.9973], ["S", 0.2962, 0.344, 0.1164], ["Mo", 0.7957, 0.012, 0.0559], ["S", 0.4619, 0.6753, 0.9966], ["S", 0.4617, 0.6774, 0.1161], ["Mo", 0.6282, 0.1777, 0.0552], ["S", 0.2952, 0.843, 0.996], ["S", 0.2921, 0.8403, 0.1143], ["Mo", 0.7955, 0.5093, 0.056], ["S", 0.4608, 0.1763, 0.9964], ["S", 0.4619, 0.1754, 0.1153], ["Mo", 0.9619, 0.8426, 0.0567], ["S", 0.6279, 0.5096, 0.997], ["S", 0.6292, 0.5098, 0.116], ["Mo", 0.9621, 0.3431, 0.0561], ["S", 0.6281, 0.01, 0.9961], ["S", 0.6273, 0.0123, 0.114], ["Sn", 0.9073, 0.3536, 0.2697], ["O", 0.8991, 0.5096, 0.612], ["O", 0.4769, 0.2323, 0.5646], ["O", 0.9679, 0.8843, 0.8259], ["Sn", 0.0299, 0.7883, 0.775], ["O", 0.7282, 0.2632, 0.6597], ["Sn", 0.8341, 0.9883, 0.8443], ["O", 0.6904, 0.0251, 0.3935], ["O", 0.6402, 0.6963, 0.3067], ["Sn", 0.9604, 0.404, 0.6587], ["O", 0.8253, 0.304, 0.3438], ["Sn", 0.7802, 0.8685, 0.7107], ["O", 0.2805, 0.6713, 0.5414], ["O", 0.0382, 0.0663, 0.2367], ["O", 0.7582, 0.5705, 0.4204], ["Sn", 0.0804, 0.9137, 0.65], ["O", 0.2599, 0.0938, 0.633], ["O", 0.6826, 0.7047, 0.6586], ["O", 0.8401, 0.9724, 0.3059], ["O", 0.9382, 0.8542, 0.5918], ["Sn", 0.0588, 0.1225, 0.3122], ["Sn", 0.8999, 0.7677, 0.3841], ["O", 0.6434, 0.8248, 0.8518], ["O", 0.3602, 0.5521, 0.8197], ["O", 0.3364, 0.1872, 0.4332], ["O", 0.0591, 0.5245, 0.2405], ["O", 0.8162, 0.7323, 0.2178], ["O", 0.0475, 0.3091, 0.3089], ["O", 0.2246, 0.0322, 0.528], ["Sn", 0.8526, 0.0371, 0.4434], ["Sn", 0.301, 0.499, 0.5738], ["Sn", 0.6612, 0.256, 0.7338], ["O", 0.4479, 0.163, 0.7171], ["O", 0.2266, 0.9489, 0.8056], ["O", 0.47, 0.9949, 0.6377], ["O", 0.051, 0.5434, 0.7125], ["O", 0.6027, 0.2176, 0.4323], ["O", 0.7745, 0.4345, 0.2468], ["O", 0.585, 0.3956, 0.6576], ["O", 0.5654, 0.1028, 0.7874], ["O", 0.9824, 0.682, 0.5175], ["O", 0.0116, 0.1546, 0.3888], ["O", 0.5339, 0.419, 0.4817], ["Sn", 0.0101, 0.8891, 0.5149], ["O", 0.9424, 0.3786, 0.8532], ["Sn", 0.9961, 0.33, 0.3854], ["O", 0.696, 0.9858, 0.6937], ["O", 0.0812, 0.9605, 0.3472], ["Sn", 0.7557, 0.5623, 0.497], ["O", 0.9636, 0.2278, 0.6546], ["Sn", 0.4997, 0.7388, 0.7985], ["O", 0.005, 0.0878, 0.8859], ["O", 0.0319, 0.6376, 0.8119], ["O", 0.4094, 0.892, 0.2105], ["Sn", 0.6004, 0.0393, 0.2318], ["O", 0.2711, 0.2548, 0.3048], ["O", 0.3263, 0.407, 0.6339], ["O", 0.252, 0.352, 0.5216], ["O", 0.8537, 0.2782, 0.7462], ["Sn", 0.698, 0.1851, 0.4935], ["Sn", 0.4333, 0.5366, 0.311], ["O", 0.9897, 0.0491, 0.494], ["O", 0.5982, 0.3282, 0.3425], ["O", 0.3972, 0.077, 0.3426], ["O", 0.8879, 0.659, 0.324], ["O", 0.454, 0.4291, 0.7333], ["Sn", 0.5414, 0.3791, 0.4086], ["Sn", 0.0892, 0.6369, 0.5692], ["O", 0.973, 0.9976, 0.6817], ["Sn", 0.7097, 0.738, 0.583], ["O", 0.4627, 0.7256, 0.4564], ["Sn", 0.239, 0.9962, 0.3968], ["O", 0.6612, 0.9004, 0.211], ["Sn", 0.3592, 0.0171, 0.5823], ["O", 0.6318, 0.7113, 0.7538], ["O", 0.8749, 0.0214, 0.7683], ["O", 0.105, 0.3474, 0.7724], ["O", 0.1321, 0.5274, 0.4], ["O", 0.5372, 0.1888, 0.2395], ["O", 0.5902, 0.0019, 0.307], ["O", 0.2495, 0.0092, 0.91], ["O", 0.4383, 0.7169, 0.3474], ["O", 0.7806, 0.8513, 0.4013], ["O", 0.6913, 0.9971, 0.4916], ["Sn", 0.9975, 0.4572, 0.7825], ["O", 0.7218, 0.1943, 0.5711], ["Sn", 0.6849, 0.3648, 0.5941], ["O", 0.118, 0.4859, 0.6026], ["Sn", 0.4356, 0.2361, 0.2902], ["Sn", 0.6526, 0.869, 0.3438], ["Sn", 0.5035, 0.8239, 0.5229], ["O", 0.3912, 0.8101, 0.7625], ["O", 0.2944, 0.2423, 0.8366], ["O", 0.4376, 0.4668, 0.3793], ["Sn", 0.3475, 0.2465, 0.5086], ["O", 0.7292, 0.4509, 0.7549], ["Sn", 0.3653, 0.9733, 0.7515], ["O", 0.8002, 0.1907, 0.2256], ["Sn", 0.7385, 0.5911, 0.2723], ["Sn", 0.6709, 0.0536, 0.6279], ["O", 0.503, 0.6508, 0.5573], ["Sn", 0.0058, 0.1812, 0.7223], ["Sn", 0.3682, 0.2796, 0.6737], ["O", 0.8837, 0.2438, 0.4521], ["O", 0.4645, 0.9837, 0.5259], ["O", 0.7599, 0.3875, 0.5164], ["O", 0.1648, 0.8733, 0.7127], ["Sn", 0.617, 0.147, 0.362], ["O", 0.8718, 0.7362, 0.7229], ["Sn", 0.3172, 0.6954, 0.4084], ["O", 0.3245, 0.5575, 0.2552], ["O", 0.6629, 0.8981, 0.5841], ["O", 0.2061, 0.2132, 0.7265], ["O", 0.1738, 0.8275, 0.6035], ["Sn", 0.6601, 0.556, 0.7135], ["O", 0.7462, 0.1086, 0.8523], ["O", 0.3043, 0.8645, 0.4138], ["O", 0.0505, 0.8594, 0.438], ["Sn", 0.2978, 0.3703, 0.785], ["O", 0.7861, 0.7615, 0.508], ["O", 0.6903, 0.5456, 0.5705], ["O", 0.5275, 0.4469, 0.2667], ["Sn", 0.84, 0.9199, 0.2313], ["Sn", 0.1514, 0.0494, 0.8552], ["H", 0.1475, 0.5269, 0.2479], ["H", 0.366, 0.6575, 0.2491], ["H", 0.3427, 0.9219, 0.2179], ["H", 0.6834, 0.3482, 0.2387], ["H", 0.9447, 0.4519, 0.8741], ["H", 0.6314, 0.0929, 0.8129], ["H", 0.3191, 0.9953, 0.8927], ["H", 0.817, 0.2094, 0.8553]]}, "structure_after_r2scan": {"lattice_angstrom": [[11.0, 0.0, 0.0], [-5.5, 9.526, 0.0], [0.0, 0.0, 26.131]], "sites_fractional": [["Mo", 0.1467, 0.738, 0.0593], ["S", 0.8136, 0.4049, 0.0007], ["S", 0.8138, 0.4059, 0.1201], ["Mo", 0.3138, 0.0726, 0.059], ["S", 0.9802, 0.7382, 0.9997], ["S", 0.9821, 0.7386, 0.1194], ["Mo", 0.1465, 0.2388, 0.0605], ["S", 0.8135, 0.9063, 0.0012], ["S", 0.8183, 0.9059, 0.1194], ["Mo", 0.3138, 0.5717, 0.06], ["S", 0.979, 0.2378, 0.0009], ["S", 0.9819, 0.2402, 0.1209], ["Mo", 0.4793, 0.9032, 0.0607], ["S", 0.1465, 0.5702, 0.0001], ["S", 0.1479, 0.5729, 0.1197], ["Mo", 0.4802, 0.4053, 0.0597], ["S", 0.1471, 0.0745, 0.0003], ["S", 0.149, 0.0722, 0.1196], ["Mo", 0.6464, 0.7378, 0.0609], ["S", 0.3128, 0.4047, 0.0002], ["S", 0.314, 0.4054, 0.12], ["Mo", 0.8145, 0.0734, 0.0616], ["S", 0.481, 0.7382, 0.0005], ["S", 0.4788, 0.7363, 0.1203], ["Mo", 0.6462, 0.239, 0.0605], ["S", 0.3156, 0.9045, 0.0004], ["S", 0.3113, 0.9055, 0.1187], ["Mo", 0.8139, 0.5724, 0.0602], ["S", 0.4814, 0.2394, 0.9997], ["S", 0.4786, 0.2389, 0.1194], ["Mo", 0.983, 0.9057, 0.0596], ["S", 0.6474, 0.573, 0.0004], ["S", 0.6459, 0.57, 0.12], ["Mo", 0.9804, 0.4049, 0.0606], ["S", 0.6473, 0.0716, 0.0015], ["S", 0.6432, 0.0708, 0.1204], ["Sn", 0.9032, 0.3343, 0.268], ["O", 0.894, 0.4956, 0.6102], ["O", 0.4738, 0.2169, 0.563], ["O", 0.9563, 0.8634, 0.8242], ["Sn", 0.0242, 0.7712, 0.7732], ["O", 0.7232, 0.2483, 0.6587], ["Sn", 0.8282, 0.9595, 0.8419], ["O", 0.6889, 0.0104, 0.3919], ["O", 0.6401, 0.679, 0.3074], ["Sn", 0.9535, 0.3871, 0.6561], ["O", 0.8242, 0.2895, 0.343], ["Sn", 0.7746, 0.8507, 0.7088], ["O", 0.2748, 0.6543, 0.5395], ["O", 0.0366, 0.0584, 0.2344], ["O", 0.7554, 0.5562, 0.4187], ["Sn", 0.077, 0.9012, 0.6483], ["O", 0.2539, 0.0803, 0.6306], ["O", 0.6787, 0.6879, 0.6569], ["O", 0.8398, 0.9557, 0.3033], ["O", 0.9344, 0.8407, 0.5904], ["Sn", 0.0564, 0.1067, 0.3102], ["Sn", 0.8974, 0.7547, 0.3811], ["O", 0.6291, 0.8186, 0.8483], ["O", 0.3584, 0.535, 0.8182], ["O", 0.3336, 0.1711, 0.4316], ["O", 0.0558, 0.5094, 0.242], ["O", 0.8187, 0.7248, 0.2173], ["O", 0.0458, 0.2929, 0.3074], ["O", 0.2207, 0.0176, 0.5264], ["Sn", 0.8486, 0.0213, 0.4416], ["Sn", 0.2962, 0.4838, 0.5727], ["Sn", 0.651, 0.2296, 0.7331], ["O", 0.4368, 0.1488, 0.7148], ["O", 0.2169, 0.9301, 0.8051], ["O", 0.4675, 0.9819, 0.6362], ["O", 0.043, 0.524, 0.7105], ["O", 0.6021, 0.2037, 0.4311], ["O", 0.7721, 0.4193, 0.2464], ["O", 0.5795, 0.3829, 0.6552], ["O", 0.5575, 0.0702, 0.7817], ["O", 0.9793, 0.6682, 0.5162], ["O", 0.0086, 0.1374, 0.3872], ["O", 0.5303, 0.404, 0.4798], ["Sn", 0.0064, 0.875, 0.5132], ["O", 0.9294, 0.3588, 0.8514], ["Sn", 0.9952, 0.3133, 0.3833], ["O", 0.6943, 0.9707, 0.6908], ["O", 0.0785, 0.9438, 0.3451], ["Sn", 0.7521, 0.5486, 0.4952], ["O", 0.9595, 0.2123, 0.6536], ["Sn", 0.4877, 0.7225, 0.7943], ["O", 0.9957, 0.0731, 0.8825], ["O", 0.0226, 0.6184, 0.81], ["O", 0.3956, 0.8522, 0.2189], ["Sn", 0.5874, 0.0174, 0.2295], ["O", 0.2682, 0.2364, 0.3036], ["O", 0.3218, 0.3951, 0.6338], ["O", 0.2495, 0.3351, 0.5216], ["O", 0.8473, 0.2566, 0.746], ["Sn", 0.7015, 0.1755, 0.4916], ["Sn", 0.4332, 0.5228, 0.3091], ["O", 0.9846, 0.0343, 0.4928], ["O", 0.5962, 0.3127, 0.3409], ["O", 0.395, 0.0617, 0.3418], ["O", 0.8848, 0.6408, 0.3228], ["O", 0.4491, 0.4138, 0.7328], ["Sn", 0.5415, 0.366, 0.4066], ["Sn", 0.0856, 0.6223, 0.5676], ["O", 0.9686, 0.981, 0.6819], ["Sn", 0.7052, 0.7225, 0.5815], ["O", 0.4615, 0.713, 0.4548], ["Sn", 0.2358, 0.9808, 0.3948], ["O", 0.6493, 0.8773, 0.2146], ["Sn", 0.3543, 0.002, 0.5811], ["O", 0.6252, 0.6966, 0.7523], ["O", 0.8647, 0.0039, 0.767], ["O", 0.0987, 0.3328, 0.773], ["O", 0.1366, 0.5075, 0.3992], ["O", 0.5263, 0.1667, 0.2365], ["O", 0.5911, 0.9914, 0.3057], ["O", 0.203, 0.9601, 0.9126], ["O", 0.4395, 0.7045, 0.3459], ["O", 0.7776, 0.8362, 0.3995], ["O", 0.6876, 0.9846, 0.4901], ["Sn", 0.9875, 0.4388, 0.7805], ["O", 0.7212, 0.1826, 0.5695], ["Sn", 0.6797, 0.3509, 0.5927], ["O", 0.1119, 0.4693, 0.6009], ["Sn", 0.4333, 0.2203, 0.2883], ["Sn", 0.6528, 0.8569, 0.3406], ["Sn", 0.5001, 0.8093, 0.5213], ["O", 0.3687, 0.7826, 0.7599], ["O", 0.2853, 0.2215, 0.8354], ["O", 0.4333, 0.4481, 0.377], ["Sn", 0.3451, 0.2309, 0.5066], ["O", 0.7227, 0.4279, 0.7524], ["Sn", 0.3608, 0.9596, 0.7515], ["O", 0.793, 0.1689, 0.226], ["Sn", 0.7381, 0.5793, 0.2698], ["Sn", 0.6674, 0.0392, 0.6257], ["O", 0.498, 0.6355, 0.5562], ["Sn", 0.9965, 0.1664, 0.7224], ["Sn", 0.3624, 0.2647, 0.6727], ["O", 0.8844, 0.2311, 0.4507], ["O", 0.4564, 0.9642, 0.5254], ["O", 0.7587, 0.3753, 0.5147], ["O", 0.1581, 0.8589, 0.7114], ["Sn", 0.616, 0.1334, 0.3606], ["O", 0.8629, 0.7153, 0.7228], ["Sn", 0.317, 0.6811, 0.406], ["O", 0.3241, 0.544, 0.2539], ["O", 0.6602, 0.8837, 0.5822], ["O", 0.1981, 0.2, 0.7253], ["O", 0.1697, 0.8117, 0.6026], ["Sn", 0.6543, 0.5372, 0.7126], ["O", 0.7561, 0.1027, 0.8542], ["O", 0.2948, 0.8443, 0.4125], ["O", 0.0459, 0.8455, 0.4364], ["Sn", 0.291, 0.3523, 0.7843], ["O", 0.7818, 0.7476, 0.5065], ["O", 0.6857, 0.5308, 0.5684], ["O", 0.5265, 0.4316, 0.2653], ["Sn", 0.8386, 0.9129, 0.2267], ["Sn", 0.1423, 0.0301, 0.8551], ["H", 0.1446, 0.5112, 0.2483], ["H", 0.3628, 0.6442, 0.2474], ["H", 0.3218, 0.8729, 0.2259], ["H", 0.6833, 0.3368, 0.235], ["H", 0.922, 0.4243, 0.8739], ["H", 0.6792, 0.0859, 0.8302], ["H", 0.2416, 0.9055, 0.8985], ["H", 0.8278, 0.2093, 0.8549]]}, "definitions": "The barrier for holes is the channel's valence edge less the insulator's, and that for electrons is the insulator's conduction edge less the channel's. By our own rule, the glass's valence edge passes over one filled level for every 20 anions, which in oxides usually puts it 0.2 to 0.7 eV under the highest, and with nitrogen can put it further. Its conduction edge passes over up to as many empty levels that are spread over fewer than ten atoms.", "run_times": ["r²SCAN and HSE06 on the channel in our DFT code, 2 runs (3 to 12 atoms): 8 to 30 s each on 16 vCPUs (AMD EPYC, Intel Xeon).", "melt, quench and vibrations of the glass with PET-MAD, 6 runs (111 atoms): 838 to 2,584 s each on 4 vCPUs (AMD EPYC, Intel Xeon).", "r²SCAN relaxation of the glass in our DFT code, 6 runs (111 atoms): 96 to 337 s each on 16 vCPUs (AMD EPYC).", "levels of the glass in our DFT code, once with HSE06 and twice with dielectric-dependent PBE0, 6 runs (111 atoms): 281 to 1,157 s each on 16 vCPUs (AMD EPYC, Intel Xeon).", "melt and quench of the film with PET-MAD, 16 runs (132 atoms): 1,699 to 2,839 s each on 4 vCPUs (AMD EPYC).", "relaxation of the sheet on the film with PET-MAD and D3, 16 runs (168 atoms): 515 to 699 s each on 4 vCPUs (AMD EPYC).", "r²SCAN+rVV10 relaxation of the stack in our DFT code, 16 runs (168 atoms): 71 to 121 s each on 16 vCPUs (AMD EPYC, Intel Xeon)."]}